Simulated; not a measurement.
{"formula": "WNi2Pt", "space_group": "Pnma", "property": "optical response and colour of a metal", "method": {"name": "r²SCAN", "program": "dft", "known_error": "In our tests on 21 metals, its reflectance near 633 nm missed the measured one by 4 percentage points in the median, but by 19 to 28 in copper, TiN and AuAl₂, and in an earlier test by 38 in VN."}, "notes": ["The spectrum is that of independent particles, without local fields or spin–orbit coupling. The free electrons' damping isn't calculated, but taken as 0.1 eV. The transitions between bands are smeared by 0.1 eV, and their lifetimes, which would smooth peaks and dips, are left out.", "A reflectance is a flat surface's at normal incidence, and the colour is that of its mirror reflection in daylight. They and ε are means over polarisations. The film is free-standing and has that mean ε, and the sunlight is AM1.5G. The sphere is far smaller than the wavelength, and a value for a range is a mean over photon energy.", "The lowest plasmon is taken as the first energy at which ε₁ rises through zero with an ε₂ under 2, or under 5 if that zero is sharp."], "values": {"unscreened_plasma_energy_of_free_electrons_eV": 3.53, "least_unscreened_plasma_energy_over_polarisations_eV": 2.27, "polarisation_of_plasmon_and_onset": "along c", "lowest_plasmon_eV": null, "interband_onset_eV": null, "reflectance_percent": {"450 nm": 62, "550 nm": 62, "633 nm": 61, "650 nm": 61}, "permittivity_at_633_nm": {"ε1": 14, "ε2": 40}, "interband_ε2": {"0.5 eV": 35, "0.75 eV": 32, "1 eV": 40, "1.25 eV": 41, "1.5 eV": 33, "2 eV": 40, "3 eV": 29, "5 eV": 8.2}, "colour_CIELAB": {"L*": 83, "a*": -1, "b*": 0, "C*": 1}, "sunlight_absorbed_by_an_opaque_piece_percent": 39, "daylight_through_a_10_nm_film_percent": 10, "width_of_hyperbolic_range_eV": 0.0, "absorption_of_a_small_sphere_in_water_um2_per_um3": {"400 to 700 nm": 7.3, "700 to 1350 nm": 2.9}, "mean_interband_ε2_from_800_to_2500_nm": 36}, "structure": {"cell": {"a": 9.242, "b": 4.312, "c": 5.161}, "sites": [["W", "4c", 0.0745, 0.25, 0.2347], ["Ni", "4c", 0.0769, 0.25, 0.7545], ["Ni", "4c", 0.3345, 0.25, 0.4985], ["Pt", "4c", 0.3298, 0.25, 0.9957]], "relaxed_in": "r²SCAN", "starting_structure": "a guess, made by putting other elements into another crystal's structure, and relaxing or resizing it with learned potentials"}, "ground_state": {"method": "r²SCAN", "program": "dft", "energy_above_hull_meV_per_atom": 0, "magnetic_order": "none"}, "notes_on_the_results": {"notes": ["The free electrons' plasma energy is 3.53 eV (2.3 along a, 3.1 along b and 4.8 along c). The plasmon is given for light polarised along c, where the crystal conducts best. That polarisation's ε₁ first rises through zero at 0.90 eV, but with an ε₂ of 40 that is too damped to count as a plasmon. That polarisation has no plasmon up to 24 eV.", "Up to 8 eV, the mean ε₂ of the transitions between bands has local peaks of 43 at 1.1 eV and 40 at 2.1 eV. For light polarised along c, the ε₂ of the transitions between bands is already over 1 at 0.3 eV, the lowest energy that is looked at, so no onset is given.", "At 633 nm, depending on the polarisation, it reflects 60% along a, 63% along b and 59% along c, a contrast of 3 points by the unrounded values.", "The absorption of a small sphere of it in water has no strong, clear peak between 0.5 and 5 eV, but rises to 61 μm² per μm³ by 5 eV. The sphere's plasmon needs ε₁ near −3.5 and a small ε₂.", "From 0.38 eV to 0.89 eV, ε₁ is negative for one polarisation and positive for another, and that is the widest of several such stretches. But to count as hyperbolic it has to be larger in size than ε₂ in both, and no such range is 0.05 eV wide. Within that stretch it comes nearest at 0.58 eV, where ε is 17 + 33i along a, 11 + 29i along b and −25 + 52i along c."]}, "run_times": {"this_property": ["r²SCAN single point with independent-particle optics (16 atoms, 280 k-points, 140-point k-mesh for the optics, 285 bands, k·p interpolation between the k-points): 5.5 min on 4 vCPUs (AMD EPYC)."]}}